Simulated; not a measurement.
{"formula": "Rb2RuBr6", "space_group": "Fm-3m", "property": "a calculation that gave no result", "of": {"calculation": "a calculation of field gradients", "settings": {"element": "Br", "spin_orbit": false}}, "method": {"name": "a calculation of field gradients, for the crystal as relaxed in r²SCAN+rVV10", "program": "dft"}, "notes": ["The remaining notes are on the crystal's structure and ground state.", "Without a U, the gap in r²SCAN+rVV10 of a compound with moments on an open d shell can be several times too narrow.", "r²SCAN+rVV10 can choose the wrong magnetic order, or give one to a crystal that really has none."], "caution": "The crystal's structure or ground state is in some doubt; see the notes after the results.", "structure": {"cell": {"a": 10.33}, "sites": [["Rb", "8c", 0.25, 0.25, 0.25], ["Ru", "4a", 0, 0, 0], ["Br", "24e", 0.2412, 0, 0]], "relaxed_in": "r²SCAN+rVV10", "starting_structure": "a calculated one, made by putting other elements into a structure from the Materials Project or the Crystallography Open Database and relaxing it with the learned potential PET-OMat"}, "ground_state": {"method": "r²SCAN+rVV10", "program": "dft", "energy_above_hull_meV_per_atom": 0, "magnetic_order": "ferromagnetic", "kind_of_order_is_decided_in_this_method": false}, "notes_on_the_results": {"notes": ["The electrons settled in another state when they were calculated again.", "The remaining notes are on the crystal's structure and ground state.", "The magnetic order is undecided, since the lowest states are too close to rank with confidence.", "A distortion to a lower symmetry strains the crystal by up to 0.4%, which is averaged out in the structure that is given.", "The ground state leaves out spin–orbit coupling, which is strong on Ru, and can change or remove the moments, and with them the order and any gap."]}, "run_times": {"this_calculation": ["r²SCAN+rVV10 single point with electric field gradients, 2 runs (9 atoms, 5×5×5 k-mesh, spin-polarised): 56 to 62 s each on 4 vCPUs (Intel Xeon)."]}}